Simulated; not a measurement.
{"formula": "La2CuIrO6", "space_group": "P-1", "property": "electric field gradients and quadrupole couplings", "method": {"name": "r²SCAN+U (U = 3 eV on Cu)", "program": "dft", "known_error": "These runs use the DFT code's usual PAW data, as the ground state did."}, "notes": ["The gradients are for atoms at rest. Vzz is the tensor's principal value of largest size. A coupling is the size of eQVzz/h, for the isotope's tabulated quadrupole moment Q (Stone, IAEA, INDC(NDS)-0833, 2021). A site's number counts its element's sites in the structure's order.", "Spin–orbit coupling is left out, which can move the gradients at and beside Ir. In our tests it moved some heavy elements' by next to nothing, and Bi's in Bi₂Se₃ by over half.", "The gradients are those of the magnetic state, whose order, uneven filling of the orbitals or slight distortion can give a site a gradient or an asymmetry that the structure's symmetry forbids. Where it makes a site's atoms differ, the largest is given. An NQR line leaves out the hyperfine field of that order, which would split it.", "The gradient at Ir depends on how its open d shell is filled, which spin–orbit coupling, left out here, can change. In our tests on four salts of Fe with nearly degenerate d orbitals, the splittings were mostly 1.6 to 3 times too large.", "The remaining notes are on the crystal's structure and ground state.", "The magnetic orders were compared without spin–orbit coupling, which is strong on Ir, and can change which is lowest.", "r²SCAN+U can choose the wrong magnetic order, or give one to a crystal that really has none."], "caution": "The crystal's structure or ground state is in some doubt; see the notes after the results.", "values": {"sites": {"La1": {"Vzz_1e21_V_per_m2": 11.8, "asymmetry": 0.64, "isotope": "139La", "quadrupole_coupling_size_MHz": 58.8, "highest_NQR_line_MHz": 12.1}, "La2": {"Vzz_1e21_V_per_m2": -7.91, "asymmetry": 0.7, "isotope": "139La", "quadrupole_coupling_size_MHz": 39.4, "highest_NQR_line_MHz": 8.0}, "Cu1": {"Vzz_1e21_V_per_m2": -15.2, "asymmetry": 0.31, "isotope": "63Cu", "quadrupole_coupling_size_MHz": 80.9, "highest_NQR_line_MHz": 41.1}, "Cu2": {"Vzz_1e21_V_per_m2": -14.3, "asymmetry": 0.71, "isotope": "63Cu", "quadrupole_coupling_size_MHz": 75.9, "highest_NQR_line_MHz": 41.1}, "Ir1": {"Vzz_1e21_V_per_m2": -26.9, "asymmetry": 0.16, "Vzz_axis": "at 84° to its shortest bond (to O)", "isotope": "191Ir", "quadrupole_coupling_size_MHz": 531, "highest_NQR_line_MHz": 267}, "Ir2": {"Vzz_1e21_V_per_m2": -25.8, "asymmetry": 0.09, "Vzz_axis": "at 87° to its shortest bond (to O)", "isotope": "191Ir", "quadrupole_coupling_size_MHz": 508, "highest_NQR_line_MHz": 255}, "O1": {"Vzz_1e21_V_per_m2": 8.81, "asymmetry": 0.17, "isotope": "17O", "quadrupole_coupling_size_MHz": 5.45, "highest_NQR_line_MHz": 1.63}, "O2": {"Vzz_1e21_V_per_m2": 9.58, "asymmetry": 0.13, "isotope": "17O", "quadrupole_coupling_size_MHz": 5.93, "highest_NQR_line_MHz": 1.77}, "O3": {"Vzz_1e21_V_per_m2": 8.81, "asymmetry": 0.51, "isotope": "17O", "quadrupole_coupling_size_MHz": 5.45, "highest_NQR_line_MHz": 1.56}, "O4": {"Vzz_1e21_V_per_m2": 9.13, "asymmetry": 0.25, "isotope": "17O", "quadrupole_coupling_size_MHz": 5.65, "highest_NQR_line_MHz": 1.67}, "O5": {"Vzz_1e21_V_per_m2": 10.2, "asymmetry": 0.1, "isotope": "17O", "quadrupole_coupling_size_MHz": 6.3, "highest_NQR_line_MHz": 1.89}, "O6": {"Vzz_1e21_V_per_m2": 8.87, "asymmetry": 0.28, "isotope": "17O", "quadrupole_coupling_size_MHz": 5.49, "highest_NQR_line_MHz": 1.62}}}, "structure": {"cell": {"a": 5.557, "b": 5.997, "c": 7.627, "alpha": 90.16, "beta": 89.57, "gamma": 93.97}, "sites": [["La", "2i", 0.0124, 0.4334, 0.25], ["La", "2i", 0.4774, 0.9367, 0.2495], ["Cu", "1a", 0, 0, 0], ["Cu", "1h", 0.5, 0.5, 0.5], ["Ir", "1b", 0, 0, 0.5], ["Ir", "1e", 0.5, 0.5, 0], ["O", "2i", 0.0924, 0.973, 0.75], ["O", "2i", 0.1749, 0.7164, 0.4505], ["O", "2i", 0.2161, 0.6853, 0.0421], ["O", "2i", 0.3022, 0.1958, 0.4532], ["O", "2i", 0.3094, 0.2004, 0.0466], ["O", "2i", 0.4092, 0.466, 0.7491]], "relaxed_in": "r²SCAN+U (U = 3 eV on Cu)", "starting_structure": "a calculated one from the Open Quantum Materials Database"}, "ground_state": {"method": "r²SCAN+U", "program": "dft", "energy_above_hull_meV_per_atom": 22, "magnetic_order": "ferromagnetic", "kind_of_order_is_decided_in_this_method": false}, "notes_on_the_results": {"notes": ["By Löwdin's projections in the DFT code, Ir1's d orbitals hold 7.01 electrons, and dxy + dx²−y² − (dxz + dyz)/2 − dz² is −0.44, with z along the axis of Vzz; Ir2's d orbitals hold 7.01 electrons, and dxy + dx²−y² − (dxz + dyz)/2 − dz² is −0.46, with z along the axis of Vzz. These counts move charge from anions to cations, so they compare only between sites with like neighbours, and to about 0.03 electron. A positive imbalance makes Vzz more positive, but uneven p orbitals, which aren't counted, often outweigh it.", "The gradient at Ir1 and Ir2 is less sure than the known error says.", "At La1, La2, Cu1, Cu2, O1, O2, O3, O4, O5 and O6, a coarser mesh of k-points may change the gradient by up to a quarter, or by 0.04 × 10²¹ V/m² where it is small.", "The remaining notes are on the crystal's structure and ground state.", "The magnetic order is undecided, since the lowest states are too close to rank with confidence.", "The electrons with a U may settle in several states, and this is the lowest that a search found in this cell.", "The crystal comes out as a metal with its U, which suits insulators: a U favours moments, and an order of charges or orbitals that would open a gap can be missed.", "We don't give the band gap with spin–orbit coupling, which is in doubt."]}, "run_times": {"this_property": ["r²SCAN+U single point with electric field gradients (20 atoms, 756 k-points, spin-polarised): 3.8 min on 16 vCPUs (Intel Xeon).", "r²SCAN+U single point with electric field gradients on a coarser k-mesh as a check (20 atoms, 350 k-points, spin-polarised): 2.9 min on 16 vCPUs (Intel Xeon).", "r²SCAN+U single point (20 atoms, 480 k-points, spin-polarised): 3.5 min on 16 vCPUs (AMD EPYC).", "Together these used 2.7 vCPU-hours."]}}